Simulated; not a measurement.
{"material": "amorphous Ti₅₄Nb₄₀Hf₆ oxide", "family": "amorphous high-κ oxides", "design": {"base": "Ti", "second": "Nb", "second_percent": 40, "third": "Hf", "third_percent": 6, "fourth": null, "fourth_percent": 0, "nitrogen": 0}, "nominal_atomic_percent": {"Hf": 1.88, "Nb": 12.5, "O": 68.75, "Ti": 16.88}, "method": "One cell of this glass, which learned potentials quenched from the melt and DFT then relaxed. One cell's values scatter about the glass's. Springs kept the hot anions from pairing. So fast a quench leaves more disorder than a real glass has, and the composition may really crystallise or unmix. VASP then calculated the cells in r²SCAN+rVV10 at one k-point, without spin. A learned potential proposes how the ions follow a strain or a field, and directions in which it slides are pinned. That can leave one cell's modulus a fifth too high. The moduli are Voigt's averages, an upper bound. Neighbours are counted within 1.32 times the cation's usual distance to its three nearest anions, and their means are over the cations. The mean bond length averages each kind of bond's median. The formation energy is from the elements' crystals and molecules, with no correction. The electrons' responses are plain r²SCAN's. The spectrum is of independent electrons on a finer mesh, with the empty bands raised by HSE06's shift. Tauc's line is fitted where α is 30,000 to 200,000 per cm, and no gap is given where it ends well below the cells' lowest transitions. The index is at 633 nm, from ε∞ in a finite field, with that spectrum's dispersion.", "check_against_measurements": {"summary": "Against measurements on dense films and bulk glasses of oxides and oxynitrides, this method's mean error, and its root-mean-square error in a change, were: density 1% low and 5% (45 cases); Young's modulus 18% low and 21% (29 cases); index 1% high and 3% (34 cases); dielectric constant κ 3% low and 37% (76 cases); Tauc gap 13% low and 23% (31 cases, and 1 with no value). Over amorphous materials of all sorts, they were 1% high and 2% for 50 bond lengths, and 1% high and 13% for 53 coordination numbers. No formation energy or thermal conductivity was compared.", "properties": {"density": {"bar": "met", "least_change_taken_as_resolved": "12%"}, "Young's modulus": {"bar": "missed, with an error in a change of 21% (23% among films), against a bar of 11% and 64% for predicting no change", "least_change_taken_as_resolved": "26%"}, "refractive index": {"bar": "missed, with an error in a change of 4.1% among films, against a bar of 3.5% and 19% for predicting no change", "least_change_taken_as_resolved": "7%"}, "dielectric constant κ": {"bar": "missed, with an error in a change of 37% (45% among films), against a bar of 15% and 90% for predicting no change", "least_change_taken_as_resolved": "57%"}, "Tauc gap": {"bar": "missed, with an error in a change of 23%, against a bar of 9% and 39% for predicting no change", "least_change_taken_as_resolved": "26%"}, "mean bond length": {"bar": "missed, with an error in a change of 2.7% among films, against a bar of 2% and 22% for predicting no change", "least_change_taken_as_resolved": "4%"}, "mean coordination number": {"bar": "missed, with an error in a change of 13% (15% among films), against a bar of 10% and 69% for predicting no change", "least_change_taken_as_resolved": "17%"}}}, "atoms_in_the_cell": {"Hf": 2, "Nb": 12, "O": 68, "Ti": 17}, "density_g_per_cm3": 4.685, "mean_coordination": 5.871, "mean_bond_length_angstrom": 1.979, "formation_energy_ev_per_atom": -3.132, "static_dielectric_constant": 29.67, "refractive_index": 2.353, "tauc_gap_ev": 4.085, "electronic_dielectric_constant": 5.225, "hse06_gap_between_levels_at_gamma_ev": 4.09, "failures": ["It gave no elastic constants. They came out unstable, which this method's noise can cause."], "structure_from_the_learned_potential": {"cubic_cell_side_angstrom": 10.624, "positions_angstrom": {"Hf": [[2.907, 3.607, 0.66], [0.446, 6.66, 0.349]], "Nb": [[6.34, 3.379, 2.436], [6.089, 8.126, 8.545], [3.25, 6.395, 8.888], [9.235, 6.958, 7.617], [2.724, 6.471, 3.174], [6.323, 3.134, 5.97], [9.986, 7.784, 3.717], [6.376, 3.259, 9.835], [8.717, 2.181, 7.747], [1.926, 1.512, 6.991], [0.96, 4.433, 7.798], [2.182, 3.507, 4.363]], "O": [[0.803, 7.005, 2.501], [9.41, 5.829, 3.679], [7.601, 3.711, 0.791], [9.871, 5.148, 1.092], [5.058, 3.407, 1.034], [1.228, 5.623, 9.326], [4.649, 6.956, 7.483], [1.882, 5.028, 1.723], [7.818, 1.94, 9.643], [2.998, 8.36, 2.548], [2.893, 1.991, 5.417], [5.726, 1.327, 6.265], [7.357, 6.924, 7.778], [5.011, 4.373, 6.414], [6.946, 3.157, 7.875], [3.509, 9.674, 0.02], [3.001, 1.514, 0.28], [0.376, 8.677, 10.511], [5.913, 6.699, 5.059], [0.983, 3.017, 0.291], [9.729, 0.532, 10.605], [8.649, 0.194, 8.163], [4.905, 7.413, 9.856], [10.356, 5.682, 6.908], [7.608, 4.619, 5.609], [5.693, 2.978, 4.146], [10.114, 8.562, 7.762], [6.98, 5.021, 3.024], [7.435, 8.9, 9.651], [6.064, 0.497, 0.13], [2.108, 10.554, 3.726], [9.362, 6.436, 9.533], [0.667, 8.094, 4.947], [2.375, 8.123, 8.282], [3.16, 7.253, 4.891], [1.346, 0.167, 9.029], [2.494, 7.303, 0.049], [8.071, 9.973, 1.296], [9.861, 3.566, 8.359], [9.421, 7.825, 1.439], [1.186, 3.466, 6.117], [3.663, 4.861, 9.891], [1.323, 5.327, 4.225], [6.357, 9.098, 6.658], [5.214, 9.906, 8.607], [3.888, 9.659, 5.588], [0.459, 3.203, 3.418], [4.838, 2.333, 9.263], [1.829, 2.777, 8.452], [1.335, 10.253, 6.292], [8.669, 7.405, 5.579], [1.123, 0.192, 1.326], [4.54, 0.481, 2.416], [3.486, 0.73, 7.781], [3.618, 4.814, 4.197], [8.91, 9.975, 5.539], [10.522, 1.396, 7.065], [6.82, 5.008, 9.472], [2.644, 5.443, 7.282], [7.816, 7.919, 3.442], [5.763, 8.796, 1.65], [8.218, 2.226, 5.999], [7.135, 6.547, 0.868], [4.202, 6.308, 1.955], [6.601, 10.116, 3.982], [10.12, 9.582, 3.072], [7.172, 1.692, 2.388], [2.818, 2.576, 2.666]], "Ti": [[7.591, 5.95, 4.51], [4.421, 6.066, 5.838], [8.202, 5.377, 0.098], [4.905, 10.496, 6.786], [10.058, 10.199, 6.879], [7.932, 0.098, 10.042], [10.084, 9.719, 1.264], [2.767, 0.761, 2.265], [6.269, 0.088, 2.272], [1.993, 9.137, 9.658], [4.459, 0.604, 9.84], [0.924, 1.312, 10.462], [0.122, 4.84, 2.797], [4.097, 7.978, 1.138], [2.266, 9.252, 4.947], [7.52, 8.117, 1.612], [7.401, 9.004, 5.141]]}}, "structure_relaxed_by_dft": {"cubic_cell_side_angstrom": 10.614, "positions_angstrom": {"Hf": [[2.909, 3.62, 0.688], [0.447, 6.661, 0.37]], "Nb": [[6.359, 3.368, 2.421], [6.063, 8.105, 8.536], [3.255, 6.409, 8.932], [9.226, 6.94, 7.588], [2.705, 6.46, 3.215], [6.36, 3.114, 5.948], [9.964, 7.796, 3.686], [6.345, 3.283, 9.813], [8.705, 2.185, 7.767], [1.903, 1.487, 6.988], [0.995, 4.431, 7.808], [2.201, 3.465, 4.368]], "O": [[0.806, 6.993, 2.504], [9.419, 5.834, 3.685], [7.595, 3.692, 0.755], [9.851, 5.158, 1.112], [5.053, 3.412, 1.043], [1.238, 5.616, 9.352], [4.651, 6.928, 7.507], [1.873, 5.028, 1.745], [7.769, 1.924, 9.617], [2.979, 8.368, 2.624], [2.893, 1.939, 5.404], [5.737, 1.315, 6.281], [7.352, 6.918, 7.772], [5.022, 4.35, 6.407], [6.943, 3.181, 7.868], [3.476, 9.698, 0.064], [2.984, 1.557, 0.24], [0.351, 8.673, 10.491], [5.921, 6.703, 5.066], [0.964, 3.052, 0.34], [9.721, 0.569, 10.568], [8.65, 0.182, 8.161], [4.878, 7.415, 9.889], [10.347, 5.633, 6.927], [7.628, 4.636, 5.638], [5.707, 2.962, 4.134], [10.126, 8.529, 7.727], [7.004, 5.009, 3.009], [7.402, 8.872, 9.665], [6.033, 0.475, 0.11], [2.083, 10.588, 3.675], [9.365, 6.437, 9.52], [0.689, 8.106, 4.896], [2.382, 8.123, 8.303], [3.16, 7.213, 4.923], [1.317, 0.152, 8.955], [2.481, 7.316, 0.091], [8.066, 9.973, 1.275], [9.839, 3.54, 8.405], [9.425, 7.833, 1.461], [1.23, 3.432, 6.152], [3.682, 4.863, 9.904], [1.317, 5.296, 4.242], [6.344, 9.092, 6.663], [5.177, 9.872, 8.599], [3.882, 9.664, 5.535], [0.473, 3.165, 3.449], [4.825, 2.342, 9.237], [1.759, 2.72, 8.514], [1.337, 10.253, 6.237], [8.667, 7.391, 5.561], [1.129, 0.213, 1.238], [4.534, 0.502, 2.387], [3.489, 0.73, 7.789], [3.62, 4.795, 4.207], [8.909, 9.943, 5.528], [10.499, 1.396, 7.046], [6.791, 5.033, 9.457], [2.654, 5.405, 7.312], [7.812, 7.911, 3.426], [5.753, 8.787, 1.645], [8.217, 2.228, 5.995], [7.158, 6.531, 0.863], [4.177, 6.319, 1.974], [6.589, 10.088, 3.963], [10.118, 9.611, 3.051], [7.185, 1.678, 2.361], [2.838, 2.584, 2.648]], "Ti": [[7.595, 5.939, 4.503], [4.441, 6.029, 5.851], [8.217, 5.367, 0.074], [4.885, 10.478, 6.766], [10.073, 10.175, 6.857], [7.921, 0.093, 10.009], [10.085, 9.76, 1.247], [2.76, 0.767, 2.212], [6.261, 0.089, 2.247], [1.965, 9.161, 9.663], [4.431, 0.612, 9.807], [0.912, 1.39, 10.376], [0.119, 4.81, 2.818], [4.078, 7.99, 1.173], [2.278, 9.241, 4.853], [7.518, 8.109, 1.59], [7.378, 8.988, 5.132]]}}, "run_times": ["melt and quench on the learned potential PET-MAD-S 1.6, 6 runs (96 to 103 atoms): 3,403 to 3,960 s each on 4 vCPUs (Intel Xeon).", "r²SCAN+rVV10 relaxation in VASP, 6 runs (96 to 103 atoms): 485 to 1,442 s each on 16 vCPUs (AMD EPYC).", "r²SCAN response to a field in VASP, 4 runs (96 to 103 atoms): 1,261 to 1,873 s each on 16 vCPUs (AMD EPYC, Intel Xeon).", "r²SCAN+rVV10 force constants in VASP, 4 runs (96 to 103 atoms): 577 to 1,948 s each on 16 vCPUs (AMD EPYC, Intel Xeon).", "r²SCAN+rVV10 elastic constants in VASP, with no result, 2 runs: 1,103 to 1,475 s each on 16 vCPUs (AMD EPYC).", "HSE06 levels in VASP, 4 runs (96 to 103 atoms): 173 to 330 s each on 16 vCPUs (AMD EPYC, Intel Xeon).", "r²SCAN optical spectrum in VASP, 4 runs (96 to 103 atoms): 682 to 1,470 s each on 16 vCPUs (AMD EPYC, Intel Xeon).", "r²SCAN+rVV10 elastic constants in VASP, 4 runs (96 to 103 atoms): 1,198 to 2,213 s each on 16 vCPUs (AMD EPYC, Intel Xeon)."]}